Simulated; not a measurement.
{"property": "adsorption energy", "adsorbate": "HfCp(NMe2)3", "adsorbate_name": "(cyclopentadienyl)tris(dimethylamido)hafnium", "adsorbate_formula": "C11H23HfN3", "surface": "bare MgO(100)", "series": ["Adsorption of compounds of Hf on bare MgO(100), changing the ligands", "Adsorption of HfCp(NMe2)3 on bare oxides, changing the oxide"], "definition": "The energy of the slab with one adsorbate, less those of the relaxed clean slab and the free adsorbate, so that a negative one means binding. It has no zero-point, thermal or spin–orbit term.", "method": "Plane-wave PAW DFT, with a dipole correction and Gaussian smearing of 0.01 eV, extrapolated to none. r²SCAN+rVV10 relaxed the slabs at a cutoff of 570 eV with the Γ point. rev-vdW-DF2, RPBE-D3, HSE06-D3 and ωB97M-V are self-consistent single points on those structures, at 510 eV (570 for ωB97M-V). D3 is the dftd3 library's, with zero damping for RPBE and Becke–Johnson damping for HSE06. The free adsorbate is in a box, at Γ, relaxed from a conformer that the learned potential OrbMol chose. The DFT code's cutoffs are the middle of a smooth edge, and its single points have its search for lower electronic states. The slab's runs have no spin, and that with the adsorbate was tested for a magnetic state.", "slab": "The slab was cut from the bulk crystal, with 3 planes, of which the lowest is held. Its back is bare and relaxed. Its cell has 48 Mg and 48 O, and one adsorbate on one side, which is 0.71 per nm².", "search": "The learned potential PET-MAD with D3 and another learned potential proposed poses from 240 starts and 48 further moves. DFT took a few steps in 15 trials, and went on to relax 5. The search was for the whole molecule, and didn't look for its reactions, whose products may lie much lower. DFT also started from the structure that was found for ZrCp(NMe2)3 on the same slab, with its metal replaced. A further search with PET-MAD, from 80 more starts, let the molecule's ligands slip on its metal, and DFT's trials include its best whole poses. Starts were put in contact, so a barrier may lie between the gas and a structure here.", "known_errors": "Against 25 measured energies of small molecules on bare MgO, TiO₂ and ZnO, r²SCAN+rVV10 passed our check. It missed them by 0.12 eV on average (20% of their mean), always binding too strongly, and changes between like cases by 0.08 eV (23%). The other methods' errors in the energies were 9% in rev-vdW-DF2, 17% in RPBE-D3, 24% in HSE06-D3 and 19% in ωB97M-V. None of those adsorbates had Hf, so this case counts as unchecked. In 76 adsorptions of molecules on silicon and, less often, its oxide and nitride, mostly weak ones, the mean differences from our values corrected to CCSD(T) were 8% (0.05 eV) for r²SCAN+rVV10, 10% for rev-vdW-DF2, 12% for ωB97M-V, 15% for RPBE-D3 and 17% for HSE06-D3. In 70 random cases, two searches that were at least as thorough as this one differed by over 0.05 eV in five (by up to 1.2 eV, or about 50%), and in a sixth only one of them found a minimum with the molecule whole. So a lower structure is missed in a few per cent or more. In 25 cases, 1.3 to 2 times the area moved the energy by 0.02 eV on average (1%), and 0.19 at most. In 27 cases on nine crystalline faces, a slab half as thick again moved it by 0.01 eV on average (1%) and 0.08 at most, but on rutile TiO₂(110) the thickness moved it by up to 0.3 eV (12%).", "adsorption_energy_eV": {"r²SCAN+rVV10": -1.07, "rev-vdW-DF2": -0.66, "RPBE-D3": -1.45, "HSE06-D3": -1.57, "ωB97M-V": -1.26}, "agreement": "The 5 functionals agree on the sign. They span 0.91 eV, or 85% of r²SCAN+rVV10's value.", "in_r²SCAN+rVV10": {"geometry": {"about": "A bond here is a distance within 0.4 Å of the sum of two covalent radii, or 0.3 Å with H.", "binding": "Its Hf is bonded to 1 O of the surface; 3 of its N are each bonded to 1 Mg of the surface. Within the slab 1 Mg–O bond opened.", "bonds_to_the_surface": {"adsorbate Hf (which had bonds to 5 C and 3 N) to surface O (which had bonds to 5 Mg)": {"ang": [2.19], "bond_index_ICOBI": [0.69]}, "adsorbate N (which had bonds to 2 C and 1 Hf) to surface Mg (which had bonds to 5 O)": {"ang": [2.28, 2.29, 2.29], "bond_index_ICOBI": [0.11, 0.11, 0.09]}}, "height_of_its_lowest_N_over_the_outermost_Mg_and_O_ang": 2.38, "its_most_changed_bonds_free_and_adsorbed_ang": {"Hf–N": [[2.036, 2.224], [2.042, 2.213], [2.047, 2.12]], "Hf–C": [[2.512, 2.685], [2.537, 2.669], [2.535, 2.667], [2.554, 2.625]], "C–N": [[1.445, 1.466], [1.445, 1.46], [1.447, 1.461], [1.447, 1.46]]}, "largest_move_in_the_slab_but_for_H_ang": {"O": 0.66}, "shortest_distance_to_its_periodic_images_ang": 4.56}, "parts_of_the_energy_eV": {"straining_the_slab": 1.2, "straining_the_adsorbate": 2.33, "between_its_periodic_images_without_the_slab": -0.02, "joining_the_two_in_those_shapes": -4.58}, "rVV10's_term_within_the_whole_eV": -0.91, "bader_charges_e": {"net_on_the_adsorbate's_atoms": -0.27, "at_its_closest_bonds_before_and_after": {"adsorbate Hf (which had bonds to 5 C and 3 N)": [2.35, 2.44], "surface O (which had bonds to 5 Mg)": [-1.74, -1.61], "adsorbate N (which had bonds to 2 C and 1 Hf)": [-1.25, -1.28], "surface Mg (which had bonds to 5 O)": [1.74, 1.75]}}, "dipole_of_the_free_adsorbate_debye": 0.21, "shift_of_the_vacuum_level_on_adsorption_eV": 0.09, "other_relaxed_structures": [{"binding": "Its N is near enough to the surface's Mg for a long or partial bond.", "closest_bonds": ["adsorbate N (which had bonds to 2 C and 1 Hf) to surface Mg (which had bonds to 5 O), 2.57 Å"], "energy_from_the_same_zero_eV": -0.95}], "structure": {"about": "In Å, from the slab's nearest atom, with z along the outward normal.", "cell_ang": [[11.866, 0.0, 0.0], [0.0, 11.866, 0.0], [0.0, 0.0, 28.0]], "adsorbate": ["Hf 0.31 0.32 2.14", "C 0.97 -0.62 4.51", "C -0.45 -0.64 4.43", "C -0.88 0.70 4.50", "C 0.24 1.54 4.53", "C 1.39 0.72 4.55", "H 1.60 -1.48 4.56", "H -1.08 -1.51 4.43", "H -1.91 1.02 4.53", "H 0.21 2.62 4.59", "H 2.41 1.05 4.64", "C 0.39 -2.79 2.18", "N 1.25 -1.66 1.84", "C 2.60 -1.98 2.34", "H 0.73 -3.73 1.71", "H 0.37 -2.97 3.27", "H -0.64 -2.63 1.84", "H 3.10 -2.68 1.64", "H 2.58 -2.48 3.32", "H 3.22 -1.09 2.43", "C 1.53 3.14 2.13", "N 1.81 1.76 1.73", "C 3.22 1.52 1.99", "H 2.18 3.82 1.55", "H 0.50 3.41 1.94", "H 1.77 3.31 3.18", "H 3.54 0.56 1.58", "H 3.82 2.32 1.51", "H 3.47 1.56 3.06", "C -2.77 0.23 2.12", "N -1.71 1.19 1.82", "C -2.13 2.49 2.32", "H -3.70 0.47 1.60", "H -3.01 0.19 3.20", "H -2.50 -0.78 1.81", "H -3.07 2.79 1.85", "H -2.27 2.54 3.41", "H -1.40 3.26 2.06"], "nearest_atoms_of_the_slab": ["O 0.00 0.00 0.00", "Mg -1.55 1.49 -0.44", "Mg 1.49 -1.54 -0.43", "Mg 1.54 1.55 -0.54", "O 2.96 -3.00 -0.67", "O 2.96 -0.02 -0.66", "Mg 1.46 4.46 -0.72", "Mg 4.45 1.48 -0.72", "O -2.99 -0.04 -0.73", "O 2.98 3.00 -0.73", "O -3.01 2.97 -0.67", "O -0.05 -2.97 -0.71", "Mg 1.46 -4.46 -0.73", "Mg -4.47 1.47 -0.73", "O -0.03 2.97 -0.64", "Mg -1.54 -1.53 -0.69", "Mg 4.43 -1.50 -0.72", "Mg -1.51 4.44 -0.71", "O 5.92 2.96 -0.67", "Mg -4.48 -1.49 -0.72", "O 2.95 5.93 -0.67", "Mg 4.44 4.45 -0.73", "O -5.95 -0.01 -0.67", "Mg 4.43 -4.46 -0.71", "Mg -1.50 -4.47 -0.72", "O -0.02 -5.94 -0.67", "O -2.99 -2.98 -0.65", "Mg -4.47 4.44 -0.71", "Mg -0.01 0.00 -2.86"]}}, "orbital_levels_from_the_vacuum_eV": {"about": "A thin slab's edges differ from a thick crystal's, and may be those of either face. An empty level within 1.2 eV of the vacuum is left out.", "r²SCAN+rVV10": {"clean_slab_over_the_whole_zone": {"highest_filled": -5.45, "lowest_empty": -1.36}, "free_adsorbate": {"highest_filled": -4.55}, "with_the_adsorbate_on_the_mesh": {"highest_filled": -4.99, "lowest_empty": -1.42, "shares_of_those_on_the_adsorbate": [0.92, 0.23]}}, "HSE06": {"clean_slab_over_the_whole_zone": {"highest_filled": -6.1, "lowest_empty": -1.22}, "free_adsorbate": {"highest_filled": -5.15}, "with_the_adsorbate_on_the_mesh": {"highest_filled": -5.51, "lowest_empty": -1.27, "shares_of_those_on_the_adsorbate": [0.93, 0.2]}}}, "runs_below": "They are those on the slab with its adsorbate, and any that ran out of memory. The references' had like inputs, and are left out with their warnings. The first steps were stopped after six on purpose, which the DFT code can call a failure.", "run_times": ["run in the DFT code that needed more memory, 2 runs: 83 to 1,338 s each on 8 vCPUs (AMD EPYC, Intel Xeon).", "relaxations with a learned potential, and not DFT (134 atoms): 55 s on one shared H100.", "search for poses with the learned potential PET-MAD-S 1.6.0 and D3, 2 runs (134 atoms): 1,429 to 3,192 s each on 16 vCPUs (AMD EPYC, Intel Xeon).", "r²SCAN+rVV10 first steps from several poses in the DFT code, 4 runs (134 atoms): 359 to 1,051 s each on 8 vCPUs (AMD EPYC, Intel Xeon).", "r²SCAN+rVV10 relaxation, 7 runs (134 atoms): 182 to 899 s each on 8 vCPUs (AMD EPYC, Intel Xeon).", "r²SCAN+rVV10 single point, 2 runs (134 atoms): 264 to 541 s each on 8 vCPUs (AMD EPYC).", "rev-vdW-DF2 and RPBE single points (134 atoms): 158 s on 8 vCPUs (AMD EPYC).", "HSE06 single point (134 atoms): 387 s on 8 vCPUs (AMD EPYC).", "ωB97M-V single point (134 atoms): 504 s on 16 vCPUs (AMD EPYC)."]}